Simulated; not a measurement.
{"formula": "BaNbVO6", "space_group": "P3", "property": "relaxed structure and formation energy", "method": {"name": "r²SCAN", "program": "dft", "known_error": "On oxides and halides in our tests, it missed measured formation enthalpies by 0.07 eV per atom and volumes by 1% on average. Its competing phases and elements may have used any of our builds. Put on one zero, their energies agreed within 0.13 meV per atom in nine of ten, but about one magnetic run in fifty ended in another state."}, "notes": ["A learned potential took the relaxation's first steps, and DFT finished it. No distortion of lower symmetry was looked for, except any that an order of spins or orbitals brings, so the crystal may be unstable against one.", "The hull is built from a list of measured and predicted phases of these elements, in the same method. Most of those were relaxed by a learned potential and then loosely by DFT, which in a few left the potential's cell as it was.", "In our tests the cohesive energies of 22 transition metals missed by 0.4 eV per atom on average, and a compound carries its elements' errors in proportion.", "A label such as O1 counts that element's sites, in the structure's order.", "The formation energy is relative to bcc Ba, bcc Nb, bcc V and O₂ molecules.", "Our list of phases has no other structure of this formula, so none was compared.", "In our tests on thirteen oxides of pentavalent V, the gap in r²SCAN was from 13% narrower than the measured one to 30% wider, and more often wider."], "structure": {"cell": {"a": 5.203, "c": 5.691}, "sites": [["Ba", "1a", 0, 0, 0], ["Nb", "1b", "1/3", "2/3", 0.4543], ["V", "1c", "2/3", "1/3", 0.5493], ["O", "3d", 0.3961, 0.0156, 0.3083], ["O", "3d", 0.4084, 0.397, 0.6957]], "relaxed_in": "r²SCAN", "before_relaxation": {"source": "a calculated one from the Alexandria database", "space_group": "P3", "cell": {"a": 5.282, "c": 5.759}, "sites": [["Ba", "1a", 0, 0, 0], ["Nb", "1b", "1/3", "2/3", 0.4587], ["V", "1c", "2/3", "1/3", 0.5444], ["O", "3d", 0.3968, 0.016, 0.3087], ["O", "3d", 0.4065, 0.3953, 0.6971]]}}, "values": {"formation_energy_eV_per_atom": -2.937, "energy_above_hull_meV_per_atom": 58, "cohesive_energy_eV_per_atom": 6.29, "band_gap_eV": 3.04, "gap_is_direct": false, "least_direct_gap_eV": 3.11, "density_g_per_cm3": 4.69, "volume_Å3_per_atom": 14.82, "magnetic_order": "none", "dimensions_of_bonding": 3, "is_polar": true, "nearest_neighbours_Å": {"V–O": 1.75, "Nb–O": 1.87, "Ba–O": 2.68}, "neighbours": {"Ba": "6 O (3 at 2.68 and 3 at 2.72 Å) [BaO₆ octahedron, angles 82 to 99°; 6 more O at 3.56 to 3.63 Å]", "Nb": "6 O (3 at 1.87 and 3 at 2.13 Å) [NbO₆ octahedron, uneven bonds, angles 75 to 102°]", "V": "6 O (3 at 1.75 and 3 at 2.07 Å) [VO₆ octahedron, uneven bonds, angles 80 to 101°]", "O1": "1 Nb at 1.87 Å, 1 V at 2.07 Å (Nb–O–V 102°) and 1 Ba at 2.68 Å", "O2": "1 V at 1.75 Å, 1 Nb at 2.13 Å (V–O–Nb 103°) and 1 Ba at 2.72 Å"}, "shortest_distances_of_other_pairs_Å": {"Nb–V": 3.05, "Ba–V": 3.95, "Ba–Nb": 3.96}, "lowest_mixture_of_other_formulas": [{"formula": "BaNb2V2O11", "space_group": "R-3m", "share_of_atoms": 0.444, "formation_energy_eV_per_atom": -2.886, "structure_is_from": "the Materials Project"}, {"formula": "Ba2V2O7", "space_group": "P-1", "share_of_atoms": 0.306, "formation_energy_eV_per_atom": -3.049, "structure_is_from": "the Materials Project"}, {"formula": "BaNb2O6", "space_group": "P2_1/c", "share_of_atoms": 0.25, "formation_energy_eV_per_atom": -3.121, "structure_is_from": "the Materials Project"}], "energy_above_that_mixture_meV_per_atom": 58}, "notes_on_the_results": {"notes": ["Through its 6 O, Ba shares corners with 6 Nb and 6 V. Through its 6 O, Nb shares edges with 3 V, and corners with 6 Ba. Through its 6 O, V shares edges with 3 Nb, and corners with 6 Ba.", "No moments survive from a start with parallel spins.", "The band gap is indirect, from Γ to a point near k = (0.65, −0.32, 0.13). The least direct gap lies at Γ. Here k is in the reciprocal axes of the conventional cell."]}, "run_times": {"relaxation_and_ground_state": ["The learned potential PET-OMat, first guess at the structure, which DFT may not use (9 atoms): 8 s on 4 vCPUs (AMD EPYC).", "r²SCAN single point, 2 runs (9 atoms): 13 s (81 k-points, spin-polarised) and 16 s (7×7×7 k-mesh) on 4 vCPUs (AMD EPYC).", "r²SCAN relaxation (9 atoms, 81 k-points, 8 steps): 14 s on 4 vCPUs (AMD EPYC).", "r²SCAN single point with band energies, 3 runs (9 atoms, 81 k-points): from 9 s (bands at 21 k-points) to 20 s (bands at 91 k-points) on 4 vCPUs (AMD EPYC), summing to 40 s.", "Together these used 6.1 vCPU-minutes."]}}